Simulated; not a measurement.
{"formula": "MgIrO4", "space_group": "P2_1/c", "property": "quasiparticle band gap", "method": {"name": "G₀W₀ from HSE06, without phonons or spin–orbit coupling", "program": "VASP 6.6.1", "known_error": "We have no test on such magnets, and in our tests on 15 magnetic insulators of 3d metals, G₀W₀ from HSE06 was within 0.45 eV of the measured gap, mostly an optical one, in five of divalent manganese, and 0.8 to 1.8 eV too wide in the others, but in one more, which r²SCAN leaves nearly without a gap, it was 1.1 eV too narrow."}, "notes": ["Whether the gap is direct is judged in the zone of the magnetic cell, which is twice as large as the crystal's primitive cell and folds its bands.", "Spin–orbit coupling on Ir could move the gap by tenths of an eV or more, either way.", "VASP gives the quasiparticle levels, in the ground state's magnetic order, and our own scripts extrapolate them in k-points and basis and interpolate them between k-points.", "The remaining notes are on the crystal's structure and ground state.", "Without a U, r²SCAN can turn an insulating oxide or halide with moments into a metal.", "The magnetic orders were compared without spin–orbit coupling, which is strong on Ir, and can change which is lowest.", "r²SCAN can give a metal moments that are too large, or that the real one lacks, and can choose the wrong order."], "caution": "Some of these results are doubtful; see the notes after them.", "structure": {"cell": {"a": 5.598, "b": 4.62, "c": 5.443, "beta": 112.76}, "sites": [["Mg", "2a", 0, 0, 0], ["Ir", "2d", 0.5, 0, 0.5], ["O", "4e", 0.1793, 0.1867, 0.3731], ["O", "4e", 0.3561, 0.7096, 0.664]], "relaxed_in": "r²SCAN", "starting_structure": "a calculated one from the Open Quantum Materials Database"}, "values": {"band_gap_eV": 1.0, "gap_type": "direct, or nearly so", "least_direct_gap_eV": 1.0, "numerical_error_eV": 0.25, "band_gap_with_spin_orbit_eV": null, "band_gap_in_HSE06_eV": 0.79, "quasiparticle_weight_at_valence_top": 0.7, "quasiparticle_weight_at_conduction_bottom": 0.72}, "ground_state": {"method": "r²SCAN", "program": "our DFT code", "energy_above_hull_meV_per_atom": 53, "band_gap_eV": 0.0, "band_gap_with_spin_orbit_eV": 0.0, "magnetic_order": "antiferromagnetic"}, "notes_on_the_results": {"notes": ["Other k-points, in another valley or along a flat band, lie so near an edge in energy that whether the gap is direct is too close to tell.", "By their charge within the atoms' spheres, the states at the top are 59% O p and 25% Ir d, and those at the bottom 56% Ir d and 27% O p. In these runs HSE06's own gap is 0.79 eV, and these two states lie 0.85 eV apart in it. The electrons' permittivity ε∞, in the RPA on HSE06's orbitals, is 7.5 on the finest mesh. The quasiparticles' weights Z are 0.70 at the top and 0.72 at the bottom.", "Convergence: meshes of 8, 12 and 18 k-points, with the screening and the empty bands cut off at 100 eV, put the two edge states 0.93 eV apart. Extrapolating the mesh changes that by 0.00 eV, and extrapolating the basis by +0.07 eV. These steps are numerical, and only their sum is G₀W₀'s gap. The basis's effect was found by G₀W₀ from r²SCAN+U on a coarse mesh, in the chemical cell with parallel spins, with cutoffs of up to 400 eV, and carried to these states by a fit on their orbitals. The gap's numerical error is about ±0.25 eV, mostly from the basis.", "With spin–orbit coupling and the spins along c, the gap is 1.06 eV. The shifts are those of like states in self-consistent r²SCAN+U, at the edges' k-points and others near them in energy. That run has a U of 4 eV, starts from the collinear filling of the d orbitals, and tries no other. These values with the coupling are unsure, since on Ir the coupling may be strong enough to reorder a shell or to bring another level to the gap, which such shifts would miss.", "HSE06 can hold up moments and open a false gap in a compound of a 4d or 5d metal that is really a metal, as many ruthenates and molybdates are.", "The remaining notes are on the crystal's structure and ground state.", "Spin–orbit coupling takes the ground state's density of states at the Fermi level from 0.10 to 0.13 per eV per atom."]}, "run_times": {"this_property": ["Our DFT code, r²SCAN single point with band energies (24 atoms, 360 k-points, bands at 10 k-points, spin-polarised): 33 s on 16 vCPUs (Intel Xeon).", "Our DFT code, HSE06 single point with band energies, 6 runs (24 atoms, 64 k-points, spin-polarised): from 93 s (bands at 6 k-points) to 2.4 min (bands at 10 k-points) on 16 vCPUs, summing to 11 min.", "Our DFT code, PBEsol+U single point, 5 runs (24 atoms, 12 k-points, spin-polarised): 6 to 12 s each on 4 vCPUs (AMD EPYC), summing to 49 s.", "Our DFT code, PBEsol+U search for the lowest filling of the orbitals (24 atoms, 12 k-points, spin-polarised, light settings): 70 s on 4 vCPUs (AMD EPYC).", "Our DFT code, HSE06 single point with band energies (24 atoms, 64 k-points, bands at 8 k-points, spin-polarised): 12 min on 16 vCPUs (AMD EPYC)."]}}